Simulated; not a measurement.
{"material": "amorphous Si₅₂Mg₄₈ oxynitride with 41% N", "family": "silicate glasses and oxynitrides", "design": {"base": "Si", "second": "Mg", "second_percent": 48, "third": null, "third_percent": 0, "fourth": null, "fourth_percent": 0, "nitrogen": 41}, "nominal_atomic_percent": {"Mg": 21.23, "N": 22.87, "O": 32.91, "Si": 22.99}, "method": "One cell of this glass, which learned potentials quenched from the melt and DFT then relaxed. One cell's values scatter about the glass's. Springs kept the hot anions from pairing. So fast a quench leaves more disorder than a real glass has, and the composition may really crystallise or unmix. VASP then calculated the cells in r²SCAN+rVV10 at one k-point, without spin. A cell counts as relaxed if no force is over 0.15 eV/Å. A learned potential proposes how the ions follow a strain or a field, and directions in which it slides are pinned. That can leave one cell's modulus a fifth too high. The moduli are Voigt's averages, an upper bound. Neighbours are counted within 1.32 times the cation's usual distance to its three nearest anions, and their means are over the cations. The mean bond length averages each kind of bond's median. The formation energy is from the elements' crystals and molecules, whose runs had their own cutoff and k-meshes, with no correction. The electrons' responses are plain r²SCAN's. The spectrum is of independent electrons on a finer mesh, with the empty bands raised by HSE06's shift. Tauc's line is fitted where α is 30,000 to 200,000 per cm, and no gap is given where it ends well below the cells' lowest transitions. The index is at 633 nm, from ε∞ in a finite field, with that spectrum's dispersion.", "check_against_measurements": {"summary": "Against measurements on dense films and bulk glasses of oxides and oxynitrides, this method's mean error, and its root-mean-square error in a change, were: density 1% low and 5% (45 cases); Young's modulus 18% low and 21% (29 cases); index 1% high and 3% (34 cases); dielectric constant κ 3% low and 37% (76 cases); Tauc gap 13% low and 23% (31 cases, and 1 with no value). Over amorphous materials of all sorts, they were 1% high and 2% for 50 bond lengths, and 1% high and 13% for 53 coordination numbers. No formation energy or thermal conductivity was compared.", "properties": {"density": {"bar": "met", "least_change_taken_as_resolved": "12%"}, "Young's modulus": {"bar": "missed, with an error in a change of 21% (23% among films), against a bar of 11% and 64% for predicting no change", "least_change_taken_as_resolved": "26%"}, "refractive index": {"bar": "missed, with an error in a change of 4.1% among films, against a bar of 3.5% and 19% for predicting no change", "least_change_taken_as_resolved": "7%"}, "dielectric constant κ": {"bar": "missed, with an error in a change of 37% (45% among films), against a bar of 15% and 90% for predicting no change", "least_change_taken_as_resolved": "45%"}, "Tauc gap": {"bar": "missed, with an error in a change of 23%, against a bar of 9% and 39% for predicting no change", "least_change_taken_as_resolved": "26%"}, "mean bond length": {"bar": "missed, with an error in a change of 2.7% among films, against a bar of 2% and 22% for predicting no change", "least_change_taken_as_resolved": "4%"}, "mean coordination number": {"bar": "missed, with an error in a change of 13% (15% among films), against a bar of 10% and 69% for predicting no change", "least_change_taken_as_resolved": "17%"}}}, "atoms_in_the_cell": {"Mg": 21, "N": 22, "O": 32, "Si": 22}, "density_g_per_cm3": 2.878, "youngs_modulus_gpa": 134.483, "mean_coordination": 4.302, "mean_bond_length_angstrom": 1.885, "formation_energy_ev_per_atom": -2.172, "static_dielectric_constant": 8.832, "refractive_index": 1.78, "tauc_gap_ev": 4.767, "bulk_modulus_gpa": 84.996, "shear_modulus_gpa": 54.39, "electronic_dielectric_constant": 3.097, "hse06_gap_between_levels_at_gamma_ev": 3.945, "failures": [], "structure_from_the_learned_potential": {"cubic_cell_side_angstrom": 10.418, "positions_angstrom": {"Mg": [[8.642, 2.302, 7.195], [3.329, 3.008, 4.039], [1.571, 3.378, 6.882], [4.588, 0.787, 6.026], [7.646, 4.443, 4.11], [8.404, 7.256, 5.591], [2.482, 8.815, 0.643], [5.334, 8.38, 5.752], [2.486, 9.281, 7.472], [4.023, 3.753, 8.667], [2.647, 3.171, 0.97], [4.867, 7.897, 2.275], [6.515, 2.388, 9.598], [1.15, 6.49, 6.093], [7.008, 9.249, 7.763], [1.355, 5.547, 9.176], [6.859, 6.44, 9.945], [7.549, 0.756, 5.256], [5.387, 3.646, 1.712], [9.901, 5.803, 3.373], [0.347, 2.793, 2.846]], "N": [[6.886, 8.54, 1.995], [8.242, 0.136, 3.497], [9.123, 3.967, 2.737], [10.055, 3.642, 7.856], [4.252, 1.955, 2.312], [9.611, 8.253, 2.502], [8.043, 6.477, 3.868], [2.281, 0.015, 9.63], [5.899, 5.041, 5.828], [4.475, 1.724, 9.963], [7.603, 5.204, 8.164], [8.721, 9.763, 0.288], [3.911, 9.831, 1.712], [9.258, 9.355, 8.19], [6.82, 7.513, 6.771], [3.157, 0.347, 4.543], [2.419, 5.283, 7.393], [10.304, 1.389, 9.636], [8.18, 6.153, 1.083], [2.897, 6.641, 1.848], [0.798, 8.201, 7.233], [6.408, 0.443, 1.086]], "O": [[5.047, 5.836, 8.247], [5.841, 4.673, 3.245], [6.993, 3.642, 0.711], [3.985, 4.467, 0.289], [0.358, 8.006, 10.186], [9.626, 8.844, 5.225], [9.361, 3.904, 0.011], [6.212, 10.165, 6.221], [0.804, 9.878, 1.233], [1.233, 6.219, 4.103], [5.247, 6.728, 0.665], [1.47, 2.429, 4.906], [3.559, 5.099, 4.252], [1.355, 1.841, 1.392], [7.8, 1.18, 8.725], [9.992, 6.31, 8.692], [6.567, 8.583, 9.568], [1.421, 3.763, 9.904], [3.008, 6.745, 9.551], [5.707, 3.064, 7.823], [3.981, 0.068, 7.678], [5.043, 7.212, 4.153], [5.587, 10.4, 3.693], [9.626, 5.757, 6.203], [1.218, 0.094, 6.347], [2.789, 2.342, 7.995], [0.465, 0.195, 3.807], [4.701, 2.634, 5.42], [3.713, 7.772, 6.971], [1.984, 4.109, 2.634], [7.361, 2.773, 5.706], [9.221, 0.672, 6.327]], "Si": [[3.549, 6.44, 7.858], [3.382, 1.045, 8.815], [4.707, 0.847, 0.972], [5.891, 3.355, 6.241], [1.141, 0.744, 0.233], [6.864, 10.173, 2.678], [8.022, 7.231, 2.399], [3.802, 6.091, 0.517], [10.272, 7.963, 8.583], [9.032, 0.291, 9.301], [10.387, 3.129, 9.487], [6.436, 5.974, 7.214], [7.053, 9.361, 0.449], [8.399, 4.424, 1.233], [9.981, 8.862, 0.97], [9.209, 5.176, 7.69], [9.586, 9.581, 3.701], [4.041, 0.392, 3.142], [1.574, 0.765, 4.881], [2.398, 5.628, 3.137], [5.144, 5.61, 4.368], [10.145, 9.705, 6.634]]}}, "structure_relaxed_by_dft": {"cubic_cell_side_angstrom": 10.398, "positions_angstrom": {"Mg": [[8.617, 2.298, 7.178], [3.323, 3.036, 4.016], [1.56, 3.363, 6.865], [4.583, 0.778, 6.011], [7.623, 4.409, 4.096], [8.389, 7.234, 5.587], [2.481, 8.79, 0.635], [5.321, 8.353, 5.766], [2.476, 9.259, 7.474], [3.998, 3.737, 8.651], [2.647, 3.158, 0.982], [4.86, 7.898, 2.275], [6.501, 2.401, 9.559], [1.156, 6.471, 6.087], [6.992, 9.234, 7.755], [1.344, 5.53, 9.186], [6.838, 6.429, 9.916], [7.531, 0.752, 5.244], [5.385, 3.652, 1.689], [9.873, 5.772, 3.407], [0.352, 2.793, 2.84]], "N": [[6.87, 8.536, 2.0], [8.237, 0.154, 3.483], [9.102, 3.961, 2.725], [10.045, 3.621, 7.843], [4.23, 1.967, 2.298], [9.586, 8.233, 2.507], [8.008, 6.453, 3.862], [2.279, 0.009, 9.609], [5.866, 5.032, 5.819], [4.461, 1.731, 9.932], [7.587, 5.153, 8.148], [8.709, 9.728, 0.284], [3.911, 9.822, 1.706], [9.233, 9.337, 8.168], [6.817, 7.487, 6.784], [3.153, 0.314, 4.542], [2.407, 5.267, 7.398], [10.282, 1.379, 9.639], [8.173, 6.159, 1.064], [2.889, 6.653, 1.848], [0.785, 8.184, 7.205], [6.403, 0.459, 1.071]], "O": [[5.037, 5.808, 8.249], [5.819, 4.658, 3.232], [6.985, 3.654, 0.679], [3.975, 4.466, 0.302], [0.359, 7.974, 10.165], [9.594, 8.826, 5.213], [9.371, 3.921, 0.004], [6.21, 10.137, 6.208], [0.813, 9.84, 1.235], [1.226, 6.224, 4.102], [5.246, 6.724, 0.673], [1.478, 2.424, 4.881], [3.549, 5.111, 4.245], [1.356, 1.832, 1.409], [7.785, 1.187, 8.711], [9.965, 6.289, 8.668], [6.536, 8.576, 9.551], [1.445, 3.734, 9.884], [3.006, 6.744, 9.538], [5.677, 3.046, 7.79], [3.988, 0.046, 7.663], [5.04, 7.217, 4.149], [5.589, 0.035, 3.686], [9.617, 5.721, 6.181], [1.216, 0.103, 6.347], [2.788, 2.323, 7.944], [0.474, 0.187, 3.803], [4.683, 2.619, 5.383], [3.704, 7.754, 6.968], [1.983, 4.115, 2.627], [7.342, 2.772, 5.677], [9.203, 0.678, 6.313]], "Si": [[3.541, 6.421, 7.855], [3.377, 1.036, 8.786], [4.701, 0.857, 0.964], [5.865, 3.347, 6.211], [1.147, 0.736, 0.246], [6.856, 10.178, 2.667], [8.007, 7.217, 2.396], [3.799, 6.091, 0.525], [10.245, 7.941, 8.563], [9.014, 0.286, 9.284], [10.379, 3.11, 9.471], [6.426, 5.945, 7.21], [7.039, 9.347, 0.451], [8.393, 4.431, 1.219], [9.963, 8.831, 0.974], [9.193, 5.146, 7.672], [9.569, 9.564, 3.689], [4.027, 0.402, 3.135], [1.576, 0.757, 4.875], [2.391, 5.64, 3.132], [5.141, 5.611, 4.358], [10.123, 9.684, 6.618]]}}, "run_times": ["melt and quench on the learned potential PET-MAD-S 1.6 (with VASP's single points, to correct its pressure), 6 runs (97 to 104 atoms): 2,839 to 9,139 s each on 4 vCPUs (AMD EPYC, Intel Xeon).", "r²SCAN+rVV10 relaxation in VASP, 6 runs (97 to 104 atoms): 233 to 349 s each on 16 vCPUs (AMD EPYC).", "r²SCAN response to a field in VASP, 4 runs (97 to 104 atoms): 422 to 968 s each on 16 vCPUs (AMD EPYC, Intel Xeon).", "r²SCAN+rVV10 force constants in VASP, 4 runs (97 to 104 atoms): 415 to 769 s each on 16 vCPUs (AMD EPYC, Intel Xeon).", "r²SCAN+rVV10 elastic constants in VASP, 6 runs (97 to 104 atoms): 726 to 830 s each on 16 vCPUs (AMD EPYC).", "HSE06 levels in VASP, 4 runs (97 to 104 atoms): 73 to 125 s each on 16 vCPUs (AMD EPYC, Intel Xeon).", "r²SCAN optical spectrum in VASP, 4 runs (97 to 104 atoms): 267 to 725 s each on 16 vCPUs (AMD EPYC)."]}